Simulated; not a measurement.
{"formula": "MgZr", "space_group": "P4/nmm", "property": "orbital make-up of the electronic states", "method": {"name": "r²SCAN, with Löwdin's projections of the states", "program": "our DFT code", "known_error": "In our tests on 61 crystals, our DFT code and VASP agreed within 0.05 eV on a centre and 1 point on a share nine times in ten, but another choice of orbitals often changes a share by 10 to 60% of itself, and typically moves a centre by 0.1 eV, or by 0.3 for an early metal's d and 0.7 for a metal's p."}, "notes": ["Our DFT code projects the states on free atoms' orbitals, made orthogonal by Löwdin's method, and our own script averages over energy, so counts and shares are approximate.", "A shell's centre is the mean energy of the middle 80% of its filled states, over all its element's atoms, and its marks are the means around their 10% and 90% points. Its count includes its share of the bonds, so a formally empty shell has one too.", "Energies are from the Fermi level, and states are counted down to −17 eV. A shell may have gaps between its marks, so its centre is a mean and needn't be a level. Weight in a distant band can pull a mark far out, and the centre too.", "Densities of states are of both spins, and are converged to about 5%, except beside narrow peaks and in dips. Those at the Fermi level are averaged over about 0.1 eV, so beside a steep edge they take in its tail.", "The rest of the states lies in shells that aren't named, such as most elements' outer s, or in no orbital, as between the atoms. Most metals' empty p shells aren't projected on, so their neighbours' counts and shares take in part of that weight."], "values": {"filled_shells": {"Zr 4d": {"electrons_per_atom": 3.2, "centre_eV": -1.39, "lower_mark_eV": -2.6, "upper_mark_eV": -0.3}}, "states_at_the_fermi_level_per_eV_per_atom": 0.59, "mean_states_per_eV_per_atom_in_ranges_from_the_fermi_level": {"−1.5 to 0 eV": 0.84, "−0.3 to 0 eV": 0.68, "0 to 0.3 eV": 0.55, "0 to 1.5 eV": 0.74}, "shares_at_the_fermi_level_percent": {"Zr 4d": 68, "the rest": 32}, "states_at_the_fermi_level_per_eV_per_atom_of_its_element": {"Zr 4d": 0.8}}, "structure": {"origin_choice": 2, "cell": {"a": 3.083, "c": 9.676}, "sites": [["Mg", "2c", 0.25, 0.25, 0.1236], ["Zr", "2c", 0.25, 0.25, 0.6166]], "relaxed_in": "r²SCAN", "starting_structure": "a calculated one from the Open Quantum Materials Database"}, "ground_state": {"method": "r²SCAN", "program": "our DFT code", "energy_above_hull_meV_per_atom": 0, "magnetic_order": "none"}, "notes_on_the_results": {"notes": ["Within 1.5 eV of the Fermi level the density of states, per eV and atom and averaged over about 0.1 eV, is highest (1.13) at the lower end of that range. Within 1.5 eV of the Fermi level it is lowest (0.50) at +0.35 eV."]}, "run_times": {"this_property": ["Our DFT code, r²SCAN single point with density of states (4 atoms, 576 k-points, 3,087-point k-mesh for the density of states): 17 s on 4 vCPUs (AMD EPYC)."]}}